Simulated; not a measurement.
{"formula": "NiCrTiS4", "space_group": "Imma", "property": "plasma frequency and Fermi velocity", "method": {"name": "r²SCAN", "program": "The DFT code and BoltzTraP2 26.3.1", "known_error": "In our tests on 28 metals, its plasma frequencies missed the measured ones by 13% in the median and were mostly too high, most of all in the magnets Fe and FeSn, at 1.7 and 2.6 times the measured."}, "notes": ["BoltzTraP2 interpolated the bands from 1000 irreducible k-points. The sums over the Fermi surface are at 300 K, without spin–orbit coupling. The plasma frequency is Drude's, unscreened. All electrons are taken to have one mean free path λ, which isn't calculated. Correlations that make electrons heavier are left out.", "These are the figures of the magnetic order that is given, and can change much with that order.", "The remaining notes are on the crystal's structure and ground state.", "Without a U, r²SCAN can turn an insulating sulfide or selenide with moments into a metal, as r²SCAN did GaV₄S₈ in our tests, though most such metals had no gap in HSE06 either.", "r²SCAN can give a metal moments that are too large, or that the real one lacks, and can choose the wrong order."], "caution": "Some of these results are doubtful; see the notes after them.", "structure": {"cell": {"a": 7.074, "b": 7.109, "c": 9.53}, "sites": [["Ni", "4e", 0, 0.25, 0.6192], ["Cr", "4a", 0, 0, 0], ["Ti", "4c", 0.25, 0.25, 0.25], ["S", "8h", 0, 0.0125, 0.2528], ["S", "8i", 0.2285, 0.25, -0.0047]], "relaxed_in": "r²SCAN", "starting_structure": "a calculated one, made by putting other elements into a structure from the Materials Project or the Crystallography Open Database and relaxing it with the learned potential PET-OMat"}, "values": {"plasma_frequency_eV": 0.99, "rms_fermi_velocity_1e5_m_per_s": 2.47, "resistivity_times_mean_free_path_1e-16_ohm_m2": 129, "lowest_plasma_frequency_eV": 0.82, "highest_plasma_frequency_eV": 1.15, "resistivity_times_mean_free_path_along_best_axis_1e-16_ohm_m2": 96.3, "resistivity_times_mean_free_path_along_worst_axis_1e-16_ohm_m2": 175, "spin_polarisation_of_current_percent": 72}, "ground_state": {"method": "r²SCAN", "program": "dft", "energy_above_hull_meV_per_atom": 4, "magnetic_order": "ferrimagnetic"}, "notes_on_the_results": {"notes": ["The plasma frequency is 1.15 eV along b, 0.95 along a and 0.82 along c, with a root mean square of 0.99.", "The resistivity times λ is 96.3 × 10⁻¹⁶ Ω m² along b, 141 along a and 175 along c, with a harmonic mean of 129.", "The mean plasma frequency is 0.91 eV for the majority spin and 0.37 eV for the minority spin, which add in squares. In these sums the two spins have 0.09 and 0.01 states per eV and atom, with root-mean-square velocities of 2.44 and 2.68 × 10⁵ m/s. With one relaxation time, the current's spin polarisation is 72%, in favour of the majority spin.", "In this method it has few carriers, whose number rests on a slight overlap of the bands, so these figures are only rough."]}, "run_times": {"this_property": ["r²SCAN single point with band energies, 8 runs (14 atoms, 7×7×7 k-mesh, spin-polarised): from 22 s (bands at 58 k-points) to 47 s (bands at 500 k-points) on 16 vCPUs (AMD EPYC), summing to 5.5 min.", "BoltzTraP2, band interpolation and Boltzmann transport, 4 runs (14 atoms, 12 bands): from 4 s (58 irreducible k-points) to 9 s (1,000 irreducible k-points) on 4 vCPUs (AMD EPYC), summing to 22 s.", "Together these used 89 vCPU-minutes."]}}